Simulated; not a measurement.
{"material": "amorphous Al₉₀Sc₁₀ oxide", "family": "amorphous high-κ oxides", "design": {"base": "Al", "second": "Sc", "second_percent": 10, "third": null, "third_percent": 0, "fourth": null, "fourth_percent": 0, "nitrogen": 0}, "nominal_atomic_percent": {"Al": 36.0, "O": 60.0, "Sc": 4.0}, "method": "One cell of this glass, which learned potentials quenched from the melt and DFT then relaxed. One cell's values scatter about the glass's. Springs kept the hot anions from pairing. So fast a quench leaves more disorder than a real glass has, and the composition may really crystallise or unmix. VASP then calculated the cells in r²SCAN+rVV10 at one k-point, without spin. A cell counts as relaxed if no force is over 0.15 eV/Å. A learned potential proposes how the ions follow a strain or a field, and directions in which it slides are pinned. That can leave one cell's modulus a fifth too high. The moduli are Voigt's averages, an upper bound. Neighbours are counted within 1.32 times the cation's usual distance to its three nearest anions, and their means are over the cations. The mean bond length averages each kind of bond's median. The formation energy is from the elements' crystals and molecules, whose runs had their own cutoff and k-meshes, with no correction. The electrons' responses are plain r²SCAN's. The spectrum is of independent electrons on a finer mesh, with the empty bands raised by HSE06's shift. Tauc's line is fitted where α is 30,000 to 200,000 per cm, and no gap is given where it ends well below the cells' lowest transitions. The index is at 633 nm, from ε∞ in a finite field, with that spectrum's dispersion.", "check_against_measurements": {"summary": "Against measurements on dense films and bulk glasses of oxides and oxynitrides, this method's mean error, and its root-mean-square error in a change, were: density 1% low and 5% (45 cases); Young's modulus 18% low and 21% (29 cases); index 1% high and 3% (34 cases); dielectric constant κ 3% low and 37% (76 cases); Tauc gap 13% low and 23% (31 cases, and 1 with no value). Over amorphous materials of all sorts, they were 1% high and 2% for 50 bond lengths, and 1% high and 13% for 53 coordination numbers. No formation energy or thermal conductivity was compared.", "properties": {"density": {"bar": "met", "least_change_taken_as_resolved": "12%"}, "Young's modulus": {"bar": "missed, with an error in a change of 21% (23% among films), against a bar of 11% and 64% for predicting no change", "least_change_taken_as_resolved": "26%"}, "refractive index": {"bar": "missed, with an error in a change of 4.1% among films, against a bar of 3.5% and 19% for predicting no change", "least_change_taken_as_resolved": "7%"}, "dielectric constant κ": {"bar": "missed, with an error in a change of 37% (45% among films), against a bar of 15% and 90% for predicting no change", "least_change_taken_as_resolved": "57%"}, "Tauc gap": {"bar": "missed, with an error in a change of 23%, against a bar of 9% and 39% for predicting no change", "least_change_taken_as_resolved": "26%"}, "mean bond length": {"bar": "missed, with an error in a change of 2.7% among films, against a bar of 2% and 22% for predicting no change", "least_change_taken_as_resolved": "4%"}, "mean coordination number": {"bar": "missed, with an error in a change of 13% (15% among films), against a bar of 10% and 69% for predicting no change", "least_change_taken_as_resolved": "17%"}}}, "atoms_in_the_cell": {"Al": 36, "O": 60, "Sc": 4}, "density_g_per_cm3": 3.243, "youngs_modulus_gpa": 151.929, "mean_coordination": 4.625, "mean_bond_length_angstrom": 1.834, "formation_energy_ev_per_atom": -3.263, "static_dielectric_constant": 9.805, "refractive_index": 1.721, "tauc_gap_ev": 6.191, "bulk_modulus_gpa": 118.519, "shear_modulus_gpa": 59.054, "electronic_dielectric_constant": 2.916, "hse06_gap_between_levels_at_gamma_ev": 5.549, "failures": [], "structure_from_the_learned_potential": {"cubic_cell_side_angstrom": 10.265, "positions_angstrom": {"Al": [[7.078, 5.912, 7.46], [4.793, 5.993, 3.17], [8.178, 2.272, 3.486], [6.125, 2.783, 7.276], [3.029, 7.741, 5.879], [3.246, 3.609, 3.835], [9.064, 10.225, 8.726], [9.975, 9.954, 2.613], [7.327, 9.929, 1.432], [3.961, 5.887, 0.782], [0.178, 2.698, 1.433], [5.872, 3.997, 0.582], [0.529, 9.964, 5.603], [0.746, 2.798, 5.071], [2.323, 6.618, 8.595], [0.953, 5.753, 5.936], [6.425, 4.843, 4.953], [2.852, 2.993, 10.123], [3.389, 9.894, 4.647], [7.66, 7.506, 9.994], [1.607, 5.132, 1.917], [8.753, 4.742, 9.707], [8.623, 7.986, 4.999], [9.635, 7.216, 7.91], [6.264, 0.481, 5.152], [7.361, 2.023, 9.758], [0.199, 2.372, 8.595], [2.423, 1.429, 2.357], [8.865, 1.652, 6.507], [5.506, 1.63, 2.411], [2.136, 0.329, 9.569], [9.218, 4.897, 3.608], [1.16, 7.847, 0.446], [5.968, 7.822, 5.648], [9.069, 7.059, 2.006], [4.939, 7.491, 8.365]], "O": [[0.041, 2.71, 6.873], [8.694, 8.446, 8.836], [5.233, 6.31, 6.831], [3.978, 2.341, 2.795], [8.438, 0.543, 2.464], [3.185, 0.353, 8.158], [6.455, 2.432, 1.159], [2.31, 9.104, 0.233], [4.741, 4.425, 4.537], [0.099, 4.582, 4.934], [8.671, 6.176, 0.465], [6.045, 6.487, 4.316], [9.848, 9.254, 4.265], [7.042, 1.543, 6.344], [8.661, 6.748, 3.699], [1.808, 5.347, 7.501], [1.991, 2.621, 8.658], [3.01, 10.123, 2.958], [0.684, 0.997, 1.87], [7.68, 4.073, 4.054], [1.595, 2.83, 3.334], [7.642, 7.111, 6.271], [8.822, 5.636, 8.172], [2.519, 6.224, 5.232], [0.76, 7.37, 9.037], [1.551, 1.142, 5.418], [6.856, 4.304, 6.66], [9.75, 3.281, 10.033], [2.062, 6.326, 0.71], [9.521, 10.2, 6.858], [3.191, 7.784, 7.595], [6.529, 1.635, 3.817], [7.189, 3.926, 9.637], [7.822, 0.305, 10.117], [2.016, 9.058, 5.459], [9.207, 3.313, 2.449], [6.513, 6.701, 8.98], [3.162, 5.074, 2.731], [0.411, 0.607, 9.24], [7.644, 8.209, 1.351], [3.916, 6.351, 9.351], [2.98, 1.352, 0.554], [4.357, 8.38, 4.917], [1.629, 3.631, 0.971], [9.334, 1.883, 4.771], [5.025, 8.834, 9.766], [4.44, 3.185, 7.175], [5.938, 1.796, 8.747], [5.601, 5.32, 1.659], [10.21, 7.236, 6.238], [4.18, 4.056, 0.083], [4.489, 0.732, 5.506], [7.065, 9.159, 4.902], [4.21, 7.275, 2.003], [2.493, 3.494, 5.506], [8.599, 1.772, 8.364], [5.702, 8.798, 7.232], [10.25, 8.406, 1.645], [5.653, 10.24, 1.862], [0.048, 5.662, 2.37]], "Sc": [[4.074, 9.08, 1.325], [3.687, 4.894, 6.476], [5.114, 10.229, 8.397], [2.944, 1.871, 6.808]]}}, "structure_relaxed_by_dft": {"cubic_cell_side_angstrom": 10.263, "positions_angstrom": {"Al": [[7.084, 5.906, 7.454], [4.781, 6.001, 3.166], [8.179, 2.274, 3.487], [6.126, 2.784, 7.271], [3.029, 7.737, 5.875], [3.239, 3.607, 3.841], [9.062, 10.222, 8.723], [9.977, 9.955, 2.612], [7.325, 9.934, 1.434], [3.959, 5.876, 0.782], [0.159, 2.688, 1.412], [5.876, 4.003, 0.582], [0.528, 9.955, 5.604], [0.742, 2.8, 5.079], [2.324, 6.614, 8.611], [0.948, 5.753, 5.933], [6.42, 4.843, 4.944], [2.85, 2.991, 10.125], [3.386, 9.893, 4.65], [7.64, 7.518, 9.994], [1.601, 5.125, 1.908], [8.752, 4.75, 9.704], [8.628, 7.98, 5.001], [9.635, 7.223, 7.91], [6.267, 0.478, 5.151], [7.359, 2.026, 9.752], [0.197, 2.378, 8.588], [2.42, 1.435, 2.359], [8.862, 1.654, 6.505], [5.506, 1.639, 2.417], [2.14, 0.32, 9.571], [9.214, 4.892, 3.6], [1.157, 7.843, 0.453], [5.97, 7.816, 5.64], [9.058, 7.057, 2.006], [4.936, 7.481, 8.359]], "O": [[0.039, 2.721, 6.87], [8.684, 8.447, 8.834], [5.236, 6.308, 6.823], [3.978, 2.344, 2.798], [8.44, 0.549, 2.463], [3.208, 0.359, 8.173], [6.455, 2.434, 1.158], [2.318, 9.091, 0.23], [4.733, 4.423, 4.535], [0.101, 4.581, 4.928], [8.658, 6.184, 0.461], [6.033, 6.487, 4.312], [9.843, 9.253, 4.262], [7.042, 1.538, 6.348], [8.66, 6.741, 3.7], [1.801, 5.355, 7.5], [1.989, 2.628, 8.657], [3.009, 10.126, 2.959], [0.683, 0.999, 1.86], [7.676, 4.071, 4.051], [1.6, 2.816, 3.355], [7.641, 7.104, 6.264], [8.829, 5.64, 8.169], [2.518, 6.219, 5.229], [0.76, 7.38, 9.038], [1.551, 1.138, 5.436], [6.853, 4.303, 6.654], [9.746, 3.284, 10.025], [2.057, 6.312, 0.689], [9.522, 10.196, 6.859], [3.189, 7.773, 7.593], [6.531, 1.637, 3.82], [7.191, 3.927, 9.632], [7.813, 0.305, 10.11], [2.014, 9.052, 5.456], [9.207, 3.307, 2.446], [6.515, 6.693, 8.968], [3.154, 5.07, 2.725], [0.419, 0.609, 9.232], [7.641, 8.215, 1.356], [3.925, 6.348, 9.352], [2.978, 1.35, 0.554], [4.357, 8.381, 4.916], [1.625, 3.614, 0.98], [9.336, 1.881, 4.772], [5.05, 8.825, 9.768], [4.442, 3.18, 7.162], [5.936, 1.803, 8.744], [5.596, 5.326, 1.659], [10.204, 7.24, 6.233], [4.179, 4.05, 0.092], [4.492, 0.726, 5.512], [7.07, 9.157, 4.904], [4.186, 7.275, 2.0], [2.491, 3.498, 5.517], [8.604, 1.769, 8.365], [5.701, 8.784, 7.225], [10.248, 8.404, 1.65], [5.653, 10.249, 1.864], [0.043, 5.66, 2.357]], "Sc": [[4.079, 9.081, 1.326], [3.687, 4.898, 6.485], [5.143, 10.218, 8.395], [2.943, 1.869, 6.814]]}}, "run_times": ["melt and quench on the learned potential PET-MAD-S 1.6 (with VASP's single points, to correct its pressure), 6 runs (100 atoms): 3,145 to 6,702 s each on 4 vCPUs (AMD EPYC, Intel Xeon).", "r²SCAN+rVV10 relaxation in VASP, 6 runs (100 atoms): 224 to 351 s each on 16 vCPUs (AMD EPYC, Intel Xeon).", "r²SCAN response to a field in VASP, 4 runs (100 atoms): 936 to 1,339 s each on 16 vCPUs (AMD EPYC).", "r²SCAN+rVV10 force constants in VASP, 4 runs (100 atoms): 398 to 1,017 s each on 16 vCPUs (AMD EPYC, Intel Xeon).", "r²SCAN+rVV10 elastic constants in VASP, 6 runs (100 atoms): 614 to 1,135 s each on 16 vCPUs (AMD EPYC, Intel Xeon).", "HSE06 levels in VASP, 4 runs (100 atoms): 128 to 196 s each on 16 vCPUs (AMD EPYC).", "r²SCAN optical spectrum in VASP, 4 runs (100 atoms): 262 to 438 s each on 16 vCPUs (AMD EPYC, Intel Xeon)."]}